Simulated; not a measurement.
{"formula": "HfCo5P2", "space_group": "Immm", "property": "electric field gradients and quadrupole couplings", "method": {"name": "r²SCAN", "program": "dft", "known_error": "In our tests on 74 crystals, none a known magnet or with a U, 83 quadrupole couplings lay typically 10% from the measured ones, but small ones can be far off, and in four salts with nearly degenerate d orbitals Fe's Mössbauer splittings were mostly 1.6 to 3 times too large."}, "notes": ["The gradients are for atoms at rest. Vzz is the tensor's principal value of largest size. A coupling is the size of eQVzz/h, for the isotope's tabulated quadrupole moment Q (Stone, IAEA, INDC(NDS)-0833, 2021). A site's number counts its element's sites in the structure's order.", "Spin–orbit coupling is left out, which can move the gradients at and beside Hf. In our tests it moved some heavy elements' by next to nothing, and Bi's in Bi₂Se₃ by over half.", "The gradients are those of the magnetic state, whose order, uneven filling of the orbitals or slight distortion can give a site a gradient or an asymmetry that the structure's symmetry forbids. Where it makes a site's atoms differ, the largest is given. An NQR line leaves out the hyperfine field of that order, which would split it.", "The remaining notes are on the crystal's structure and ground state.", "r²SCAN puts the magnetic metals Cr, Fe and Co too low in energy beside many of their compounds, so one that has been made can seem unstable, most of all where that element is among its competing phases."], "caution": "Some of these results are doubtful; see the notes after them.", "structure": {"cell": {"a": 3.461, "b": 6.281, "c": 8.559}, "sites": [["Hf", "2a", 0, 0, 0], ["Co", "2d", 0.5, 0, 0.5], ["Co", "8l", 0, 0.1948, 0.3541], ["P", "4j", 0.5, 0, 0.2504]], "relaxed_in": "r²SCAN", "starting_structure": "a calculated one from the Alexandria database"}, "values": {"sites": {"Hf": {"Vzz_1e21_V_per_m2": 15.5, "asymmetry": 0.05, "isotope": "177Hf", "quadrupole_coupling_size_MHz": 1263, "highest_NQR_line_MHz": 271}, "Co1": {"Vzz_1e21_V_per_m2": -2.0, "asymmetry": 0.73, "Vzz_axis": "along a", "isotope": "59Co", "quadrupole_coupling_size_MHz": 20.3, "highest_NQR_line_MHz": 4.1}, "Co2": {"Vzz_1e21_V_per_m2": -1.83, "asymmetry": 0.24, "Vzz_axis": "along b", "isotope": "59Co", "quadrupole_coupling_size_MHz": 18.6, "highest_NQR_line_MHz": 3.96}, "P": {"Vzz_1e21_V_per_m2": 2.91, "asymmetry": 0.81}}}, "ground_state": {"method": "r²SCAN", "program": "dft", "energy_above_hull_meV_per_atom": 128, "magnetic_order": "antiferromagnetic"}, "notes_on_the_results": {"notes": ["By Löwdin's projections, Co1's d orbitals hold 7.92 electrons, and dxy + dx²−y² − (dxz + dyz)/2 − dz² is −0.02, with z along the axis of Vzz; Co2's d orbitals hold 7.98 electrons, and dxy + dx²−y² − (dxz + dyz)/2 − dz² is +0.03, with z along the axis of Vzz. These counts move charge from anions to cations, so they compare only between sites with like neighbours, and to about 0.03 electron. A positive imbalance makes Vzz more positive, but uneven p orbitals, which aren't counted, often outweigh it.", "At Hf and P, a coarser mesh of k-points may change the gradient by up to a quarter, or by 0.04 × 10²¹ V/m² where it is small.", "Where the asymmetry is near 1, Vzz's sign and axis say little.", "The remaining notes are on the crystal's structure and ground state.", "DFT often gives a metal weak moments that the real one lacks, so this one's may not be real."]}, "run_times": {"this_property": ["r²SCAN single point with electric field gradients, 2 runs (16 atoms, spin-polarised): 82 s (490 k-points) and 2.4 min (1,040 k-points) on 16 vCPUs (AMD EPYC).", "r²SCAN single point (16 atoms, 540 k-points, spin-polarised): 79 s on 16 vCPUs (AMD EPYC).", "Together these used 81 vCPU-minutes."]}}